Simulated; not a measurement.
{"formula": "Hg3SnTe2F6", "space_group": "P-3m1", "property": "effective masses", "method": {"name": "r²SCAN+rVV10 without spin–orbit coupling or phonons, as the bare bands' conductivity masses, averaged over each edge's carriers at 300 K", "program": "The DFT code and BoltzTraP2 26.3.1", "known_error": "In our tests against HSE06 with spin–orbit coupling, r²SCAN's mean masses were 8% off for the electrons of 12 semiconductors and 13% off for the holes of nine, which were mostly too light."}, "notes": ["A carrier's mass is the harmonic mean over directions.", "The distance to the next band is the least at one k-point, among the states within 0.1 eV of the edge.", "Spin–orbit coupling on its heavy atoms can change the masses markedly.", "Coordinates of k are in the reciprocal axes of the conventional cell.", "The remaining notes are on the crystal's structure and ground state.", "The gap of a halide in r²SCAN+rVV10 is typically 25 to 35% too narrow, by our tests.", "With spin–orbit coupling a gap in r²SCAN+rVV10 is usually too narrow, so it needn't be nearer the real one than the gap without."], "caution": "Some of these results are doubtful; see the notes after them.", "structure": {"cell": {"a": 7.897, "c": 4.661}, "sites": [["Hg", "3e", 0.5, 0, 0], ["Sn", "1b", 0, 0, 0.5], ["Te", "2d", "1/3", "2/3", 0.2942], ["F", "6i", 0.1201, 0.8799, 0.2648]], "relaxed_in": "r²SCAN+rVV10", "starting_structure": "a calculated one, made by putting other elements into a structure from the Materials Project or the Crystallography Open Database and relaxing it with the learned potential PET-OMat"}, "values": {"electron_mass_mₑ": 0.53, "electron_masses_by_direction_mₑ": {"in the ab plane": 0.47, "along c": 0.71}, "electron_density_of_states_mass_mₑ": 0.76, "effective_density_of_conduction_states_at_300_K_per_cm3": 1.7e+19, "conduction_bottom_at": "near k = (0, 0, 0.06)", "distance_to_the_next_conduction_band_eV": 1.01, "hole_mass_mₑ": 1.8, "hole_masses_by_direction_mₑ": {"in the ab plane": 1.9, "along c": 1.7}, "hole_density_of_states_mass_mₑ": 6.5, "effective_density_of_valence_states_at_300_K_per_cm3": 4.2e+20, "valence_top_at": "M", "distance_to_the_next_valence_band_eV": 0.0}, "ground_state": {"method": "r²SCAN+rVV10", "program": "dft", "energy_above_hull_meV_per_atom": 52, "magnetic_order": "none"}, "notes_on_the_results": {"notes": ["HSE06 puts the valence top at K, so the holes' masses may differ from these.", "The remaining notes are on the crystal's structure and ground state.", "The crystal's relaxation moved far from the starting structure.", "The crystal lies 52 meV per atom above another structure of this formula, one from Alexandria in space group C2/m."]}, "run_times": {"this_property": ["r²SCAN+rVV10 single point with band energies, 3 runs (12 atoms, 36 k-points): from 9 s (bands at 2 k-points) to 19 s (bands at 37 k-points) on 4 vCPUs (Intel Xeon), summing to 45 s.", "r²SCAN+rVV10 single point with band energies, 4 runs (12 atoms, 36 k-points): from 9 s (bands at 202 k-points) to 24 s (bands at 320 k-points) on 16 vCPUs, summing to 67 s.", "BoltzTraP2, band interpolation and Boltzmann transport (12 atoms, 5 bands, 475 irreducible k-points): 17 s on 4 vCPUs (AMD EPYC).", "Together these used 22 vCPU-minutes."]}}